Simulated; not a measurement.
{"formula": "NaSCN", "space_group": "Pnma", "property": "spin–orbit splittings at the band edges", "method": {"name": "r²SCAN with spin–orbit coupling", "program": "dft", "known_error": "In our tests on 11 semiconductors with no atom heavier than tellurium, r²SCAN's split-off energies were typically 5% under the measured ones (in Carrier and Wei, arXiv:cond-mat/0403409), while its gaps are usually too narrow, and its spin splittings have had only one test against measurement (Sakano et al., arXiv:1205.3005)."}, "notes": ["The bands, and so the gap, were made self-consistent with spin–orbit coupling, with no atom moved.", "The crystal has an inversion, which with time reversal keeps every level twofold, so no band's spins are split.", "Coordinates of k are in the reciprocal axes of the conventional cell.", "The remaining notes are on the crystal's structure and ground state.", "The gap in r²SCAN is typically 20 to 30% too narrow, by our tests."], "caution": "The crystal's structure or ground state is in some doubt; see the notes after the results.", "values": {"r²SCAN_gap_without_the_coupling_eV": 4.58, "r²SCAN_gap_with_the_coupling_eV": 4.58, "valence_top_at": "near k = (0, 0, 0.08)", "conduction_bottom_at": "near k = (0, 0, 0.48)", "valence_spin_splitting_meV": 0, "valence_spin_splitting_coefficient_α_eV_Å": 0, "conduction_spin_splitting_meV": 0, "conduction_spin_splitting_coefficient_α_eV_Å": 0}, "structure": {"cell": {"a": 13.343, "b": 4.019, "c": 5.614}, "sites": [["Na", "4c", 0.1047, 0.25, 0.0597], ["C", "4c", 0.3844, 0.25, 0.1244], ["N", "4c", 0.4338, 0.25, 0.2985], ["S", "4c", 0.3145, 0.25, 0.8867]], "relaxed_in": "r²SCAN", "starting_structure": "a measured one from the Crystallography Open Database"}, "ground_state": {"method": "r²SCAN", "program": "dft", "energy_above_hull_meV_per_atom": 60, "magnetic_order": "none"}, "notes_on_the_results": {"notes": ["Without the coupling, neither edge is a threefold level that lies clear of the other bands, so no split-off energy is given.", "The remaining notes are on the crystal's structure and ground state.", "Learned potentials relaxed some other structures of this formula and put them higher, and DFT didn't calculate them, so one may still be lower."]}, "run_times": {"this_property": ["r²SCAN+SOC single point with band energies (16 atoms, 32 k-points, with a search for the band edges over many further k-points): 9 s on 16 vCPUs (AMD EPYC)."]}}